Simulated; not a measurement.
{"formula": "RbTlBeBr4", "space_group": "P2_1/m", "property": "effective masses", "method": {"name": "r²SCAN+rVV10 without spin–orbit coupling or phonons, as the bare bands' conductivity masses, averaged over each edge's carriers at 300 K", "program": "The DFT code and BoltzTraP2 26.3.1", "known_error": "Without spin–orbit coupling, masses in compounds of Tl, Pb, Bi, Po or At can be far off, and in our tests on two lead chalcogenides were about four times the measured ones or more."}, "notes": ["A carrier's mass is the harmonic mean over directions.", "The distance to the next band is the least at one k-point, among the states within 0.1 eV of the edge.", "Spin–orbit coupling on its heavy atoms can change the masses markedly.", "Coordinates of k are in the reciprocal axes of the conventional cell.", "The remaining notes are on the crystal's structure and ground state.", "Without spin–orbit coupling, the gap in r²SCAN+rVV10 of a halide of Tl or Pb is typically about 10% too narrow.", "With spin–orbit coupling a gap in r²SCAN+rVV10 is usually too narrow, so it needn't be nearer the real one than the gap without."], "values": {"electron_mass_mₑ": 1.6, "electron_masses_by_direction_mₑ": {"along b": 1.2, "at 15° from [10−1]": 1.8, "at 4° from [101]": 2.3}, "electron_density_of_states_mass_mₑ": 1.6, "effective_density_of_conduction_states_at_300_K_per_cm3": 5.2e+19, "conduction_bottom_at": "zone-boundary point k = (0, 0, 0.5)", "distance_to_the_next_conduction_band_eV": 0.21, "hole_mass_mₑ": 2.2, "hole_masses_by_direction_mₑ": {"along b": 1.5, "at 3° from [101]": 1.9, "at 20° from a": 6.1}, "hole_density_of_states_mass_mₑ": 4.0, "effective_density_of_valence_states_at_300_K_per_cm3": 2e+20, "valence_top_at": "near k = (0, 0.41, 0.5)", "distance_to_the_next_valence_band_eV": 0.0}, "structure": {"cell": {"a": 6.867, "b": 7.113, "c": 9.366, "beta": 109.07}, "sites": [["Rb", "2e", 0.2026, 0.25, 0.0316], ["Tl", "2e", 0.3102, 0.25, 0.589], ["Be", "2e", 0.8202, 0.25, 0.2295], ["Br", "2e", 0.598, 0.25, 0.3511], ["Br", "2e", 0.6707, 0.25, 0.9802], ["Br", "4f", 0.0215, 0.0042, 0.293]], "relaxed_in": "r²SCAN+rVV10", "starting_structure": "a calculated one from the Alexandria database"}, "ground_state": {"method": "r²SCAN+rVV10", "program": "dft", "energy_above_hull_meV_per_atom": 7, "magnetic_order": "none"}, "run_times": {"this_property": ["r²SCAN+rVV10 single point with band energies, 6 runs (14 atoms, 24 k-points): from 5 s (bands at 36 k-points) to 58 s (bands at 320 k-points) on 16 vCPUs, summing to 2.0 min.", "r²SCAN+rVV10 single point with band energies (14 atoms, 24 k-points, bands at 1 k-point): 21 s on 4 vCPUs (Intel Xeon).", "BoltzTraP2, band interpolation and Boltzmann transport (14 atoms, 11 bands, 570 irreducible k-points): 16 s on 4 vCPUs (Intel Xeon).", "Together these used 34 vCPU-minutes."]}}